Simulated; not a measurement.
{"formula": "CsK2Pt3P2", "space_group": "R-3m", "property": "Bader charges", "method": {"name": "r²SCAN+rVV10, with Bader's analysis of the density", "program": "our DFT code", "known_error": "In our tests on over 100 crystals, our DFT code's and VASP's mean charges of an element differed by 0.01 e in the median, and by about 0.3 e at most, in perchlorates, where our DFT code's match a calculation with all the electrons."}, "notes": ["A Bader charge is not an oxidation state: in a salt it's usually smaller, and in an alloy it also counts how the atoms share the space.", "Our own script averages the atoms' charges, and gives any maximum of the density on a bond between two like atoms of a non-metal or metalloid to those atoms.", "Electrons between the atoms, as in an electride, count as an atom's unless the density has a maximum there.", "The values leave out spin–orbit coupling."], "values": {"mean_charges_e": {"Cs": 0.72, "K": 0.76, "Pt": -0.39, "P": -0.54}, "mean_basin_volumes_Å3": {"Cs": 33.6, "K": 18.7, "Pt": 23.0, "P": 25.8}}, "structure": {"cell": {"a": 5.648, "c": 20.798}, "sites": [["Cs", "3a", 0, 0, 0], ["K", "6c", 0, 0, 0.4138], ["Pt", "9d", 0.5, 0, 0.5], ["P", "6c", 0, 0, 0.2477]], "relaxed_in": "r²SCAN+rVV10", "starting_structure": "a calculated one from the Open Quantum Materials Database"}, "ground_state": {"method": "r²SCAN+rVV10", "program": "our DFT code", "energy_above_hull_meV_per_atom": 5, "magnetic_order": "none"}, "run_times": {"this_property": ["Our DFT code, r²SCAN+rVV10 single point with Bader charges (8 atoms, 675 k-points): 10 s on 16 vCPUs (Intel Xeon)."]}}